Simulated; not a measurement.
{"formula": "Cu3Ag", "space_group": "P4/nmm", "property": "shifts of the vibrations at Γ with pressure", "method": {"name": "harmonic modes at Γ, from force constants by perturbation theory in r²SCAN, in cells with 2% less and more volume, with the shape and atoms relaxed", "program": "The DFT code, with our own scripts for the modes and their slopes", "known_error": "In our only test on a metal, Sb, the slope was nearly twice the measured one, while in 14 insulators without moments, half of 62 measured slopes, all under 10 cm⁻¹ per GPa, were met within 0.4."}, "notes": ["A Grüneisen parameter is −d ln ν/d ln V, and a slope is that times the frequency over the bulk modulus, both at zero pressure and 0 K.", "In our tests, two codes' Grüneisen parameters differed by up to 0.15 for lines above 170 cm⁻¹, and mostly by up to 0.4 for those from 90 to 150, and none under 90 was compared. For a line near 90 cm⁻¹ that pressure softens fast, they were −5.9 and −4.4.", "In our tests on 20 non-magnetic metals in r²SCAN, 1.5 times the k-points along each axis changed the highest line's Grüneisen parameter by 3% or less in 18, and by 10 and 14% in the other two.", "The k-points can move a metal's low modes far: in our tests a denser mesh raised one by half in one metal, and made a large imaginary one real in another.", "Wavevectors q are in the reciprocal axes of the conventional cell."], "caution": "Some of these results are doubtful; see the notes after them.", "values": {"highest_mode_slope_cm-1_per_GPa": 3.5, "highest_mode_gruneisen_parameter": 1.98, "least_gruneisen_parameter_of_modes_from_50_cm-1": 1.94, "modes": [{"frequency_cm-1": 62, "symmetry": "Eg", "allowed_in": "Raman", "gruneisen_parameter": 2.9, "slope_cm-1_per_GPa": 1.3, "kinetic_energy_and_motion": "Ag 51%, Cu 49%"}, {"frequency_cm-1": 65, "symmetry": "Eu", "allowed_in": "infrared", "gruneisen_parameter": 2.5, "slope_cm-1_per_GPa": 1.2, "kinetic_energy_and_motion": "Ag 57%, Cu 43%"}, {"frequency_cm-1": 88, "symmetry": "A2u", "allowed_in": "infrared", "gruneisen_parameter": 2.4, "slope_cm-1_per_GPa": 1.5, "kinetic_energy_and_motion": "Cu 51%, Ag 49%"}, {"frequency_cm-1": 92, "symmetry": "A1g", "allowed_in": "Raman", "gruneisen_parameter": 2.9, "slope_cm-1_per_GPa": 1.9, "kinetic_energy_and_motion": "Cu 75%, Ag 25%"}, {"frequency_cm-1": 103, "symmetry": "Eg", "allowed_in": "Raman", "gruneisen_parameter": 2.7, "slope_cm-1_per_GPa": 2.0, "kinetic_energy_and_motion": "Cu 53%, Ag 47%"}, {"frequency_cm-1": 134, "symmetry": "Eu", "allowed_in": "infrared", "gruneisen_parameter": 2.1, "slope_cm-1_per_GPa": 2.0, "kinetic_energy_and_motion": "Cu 94%"}, {"frequency_cm-1": 150, "symmetry": "A1g", "allowed_in": "Raman", "gruneisen_parameter": 2.9, "slope_cm-1_per_GPa": 3.1, "kinetic_energy_and_motion": "Ag 64%, Cu 36%"}, {"frequency_cm-1": 167, "symmetry": "A2u", "allowed_in": "infrared", "gruneisen_parameter": 2.4, "slope_cm-1_per_GPa": 2.9, "kinetic_energy_and_motion": "Cu 87%"}, {"frequency_cm-1": 170, "symmetry": "Eg", "allowed_in": "Raman", "gruneisen_parameter": 2.03, "slope_cm-1_per_GPa": 2.5, "kinetic_energy_and_motion": "Cu 98%"}, {"frequency_cm-1": 200, "symmetry": "Eu", "allowed_in": "infrared", "gruneisen_parameter": 1.96, "slope_cm-1_per_GPa": 2.8, "kinetic_energy_and_motion": "Cu 100%"}, {"frequency_cm-1": 201, "symmetry": "A1g", "allowed_in": "Raman", "gruneisen_parameter": 2.33, "slope_cm-1_per_GPa": 3.4, "kinetic_energy_and_motion": "Cu 89%"}, {"frequency_cm-1": 220, "symmetry": "Eg", "allowed_in": "Raman", "gruneisen_parameter": 1.94, "slope_cm-1_per_GPa": 3.1, "kinetic_energy_and_motion": "Cu 100%"}, {"frequency_cm-1": 226, "symmetry": "A2u", "allowed_in": "infrared", "gruneisen_parameter": 2.06, "slope_cm-1_per_GPa": 3.3, "kinetic_energy_and_motion": "Cu 98%"}, {"frequency_cm-1": 244, "symmetry": "A1g", "allowed_in": "Raman", "gruneisen_parameter": 1.98, "slope_cm-1_per_GPa": 3.5, "kinetic_energy_and_motion": "Cu 100%"}], "bulk_modulus_GPa": 140, "percent_change_of_axes_for_1_percent_of_volume": {"a": 0.26, "c": 0.49}}, "structure": {"origin_choice": 2, "cell": {"a": 2.746, "c": 13.712}, "sites": [["Cu", "2c", 0.25, 0.25, 0.0563], ["Cu", "2c", 0.25, 0.25, 0.2809], ["Cu", "2c", 0.25, 0.25, 0.8315], ["Ag", "2c", 0.25, 0.25, 0.5807]], "relaxed_in": "r²SCAN", "starting_structure": "a calculated one from the Open Quantum Materials Database"}, "ground_state": {"method": "r²SCAN", "program": "dft", "energy_above_hull_meV_per_atom": 57, "magnetic_order": "none"}, "notes_on_the_results": {"notes": ["If it's really a metal, free electrons largely hide the infrared lines.", "Its harmonic spectrum, by frozen waves, leaves it unsettled whether any mode is imaginary. The lowest came out at 6i cm⁻¹ at q = (1/8, 0, 1/2).", "The remaining notes are on the crystal's structure and ground state.", "Learned potentials relaxed some other structures of this formula and put them higher, and DFT didn't calculate them, so one may still be lower."]}, "run_times": {"this_property": ["r²SCAN relaxation in a fixed cell, 7 runs (8 atoms, 900 k-points): from 8 s (1 step) to 18 s (4 steps) on 16 vCPUs, summing to 83 s.", "r²SCAN DFPT Γ-point phonons with their ground state, 3 runs (8 atoms, 900 k-points): 6.6 to 11 min each on 16 vCPUs (AMD EPYC), summing to 26 min.", "Together these used 7.3 vCPU-hours."]}}